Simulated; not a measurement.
{"formula": "Tl2UO2S2", "space_group": "C2/m", "property": "relaxed structure and formation energy", "method": {"name": "r²SCAN+rVV10", "program": "dft", "known_error": "On compounds of Pa to Cm in our tests, with or without rVV10, it missed over 50 measured formation enthalpies by 0.07 to 0.08 eV per atom and 147 volumes by 2.2% on average. Its competing phases and elements may have used any of our builds. Put on one zero, their energies agreed within 0.13 meV per atom in nine of ten, but about one magnetic run in fifty ended in another state."}, "notes": ["A learned potential took the relaxation's first steps, and DFT finished it. No distortion of lower symmetry was looked for, except any that an order of spins or orbitals brings, so the crystal may be unstable against one.", "The values with spin–orbit coupling rest on a further run, with no atom moved. All the others leave it out. With Pa to Cm we haven't tested the coupling's effect on the formation energy against measurement, and it can differ much between functionals and between programs.", "The hull is built from a list of measured and predicted phases of these elements, in the same method. Most of those were relaxed by a learned potential and then loosely by DFT, which in a few left the potential's cell as it was.", "In our tests the cohesive energies of Th to Cm missed by up to 1 eV per atom.", "Without spin–orbit coupling, which lowers free atoms of Tl, Pb, Bi and Po, the cohesive energy is too high.", "Our list of phases has no other structure of this formula, so none was compared.", "Uranium has no stable isotope, so this crystal is radioactive.", "Without spin–orbit coupling, a narrow gap in r²SCAN+rVV10 of a compound of Sb, Te, Hg or Tl can be too wide as well as too narrow.", "With spin–orbit coupling a gap in r²SCAN+rVV10 is usually too narrow, so it needn't be nearer the real one than the gap without."], "values": {"formation_energy_eV_per_atom": -1.718, "energy_above_hull_meV_per_atom": 61, "cohesive_energy_eV_per_atom": 4.94, "band_gap_eV": 1.05, "gap_is_direct": false, "least_direct_gap_eV": 1.14, "density_g_per_cm3": 7.66, "volume_Å3_per_atom": 23.01, "magnetic_order": "none", "formation_energy_with_spin_orbit_eV_per_atom": -1.69, "band_gap_with_spin_orbit_eV": 0.72, "least_direct_gap_with_spin_orbit_eV": 0.98, "dimensions_of_bonding": 2, "is_polar": false, "nearest_neighbours_Å": {"U–O": 1.82, "U–S": 2.72, "Tl–O": 2.84}, "neighbours": {"Tl": "3 O (2 at 2.84 and 1 at 2.97 Å), 3 S (1 at 3.07 and 2 at 3.34 Å) and 1 Tl at 3.59 Å [2 more S at 3.63 Å]", "U": "2 O at 1.82 Å (180° apart) and 4 S at 2.72 Å [UO₂S₄ octahedron, uneven bonds, angles 83 to 97°]", "O": "1 U at 1.82 Å and 3 Tl (2 at 2.84 and 1 at 2.97 Å)", "S": "2 U at 2.72 Å (97° apart) and 3 Tl (1 at 3.07 and 2 at 3.34 Å)"}, "shortest_distances_of_other_pairs_Å": {"Tl–U": 3.95}, "lowest_mixture_of_other_formulas": [{"formula": "TlS", "space_group": "I4/mcm", "share_of_atoms": 0.571, "formation_energy_eV_per_atom": -0.329, "structure_is_from": "the Materials Project"}, {"formula": "UO2", "space_group": "Cmce", "share_of_atoms": 0.429, "formation_energy_eV_per_atom": -3.712, "structure_is_from": "our own calculations"}], "energy_above_that_mixture_meV_per_atom": 61}, "structure": {"cell": {"a": 12.053, "b": 4.08, "c": 7.61, "beta": 120.61}, "sites": [["Tl", "4i", 0.1708, 0, 0.6734], ["U", "2a", 0, 0, 0], ["O", "4i", 0.1673, 0, 0.0607], ["S", "4i", 0.4417, 0, 0.7301]], "relaxed_in": "r²SCAN+rVV10", "before_relaxation": {"source": "a calculated one from the Alexandria database", "space_group": "C2/m", "cell": {"a": 12.891, "b": 4.142, "c": 7.836, "beta": 122.84}, "sites": [["Tl", "4i", 0.1793, 0, 0.6776], ["U", "2a", 0, 0, 0], ["O", "4i", 0.1588, 0, 0.0526], ["S", "4i", 0.4333, 0, 0.7328]]}}, "notes_on_the_results": {"notes": ["Through its 3 O and 3 S, Tl shares edges with 6 Tl and 3 U, and corners with 3 U. Through its 2 O and 4 S, U shares edges with 6 Tl and 2 U, and corners with 6 Tl.", "The strongest bonds, judged by their lengths, form layers, and the shortest contact between those is Tl–S at 3.34 Å.", "The formation energy is relative to hcp Tl, α-U, O₂ molecules and orthorhombic S₈.", "No moments survive from a start with parallel spins.", "The band gap is indirect, from the zone-boundary point k = (1, 0, 0) to the zone-boundary point k = (0.5, 0.5, 0). The least direct gap lies at the zone-boundary point k = (1, 0, 0). Here k is in the reciprocal axes of the conventional cell."]}, "run_times": {"relaxation_and_ground_state": ["The learned potential PET-OMat, first guess at the structure, which DFT may not use (7 atoms): 11 s on 4 vCPUs (Intel Xeon).", "r²SCAN+rVV10 single point, 2 runs (7 atoms): 8 s (45 k-points) and 11 s (60 k-points, spin-polarised) on 4 vCPUs (Intel Xeon).", "r²SCAN+rVV10 relaxation, 2 runs (7 atoms, 60 k-points): 30 s (2 steps) and 2.8 min (13 steps) on 4 vCPUs (Intel Xeon).", "r²SCAN+rVV10 relaxation (7 atoms, 240 k-points, 4 steps): 33 s on 16 vCPUs (Intel Xeon).", "r²SCAN+rVV10 single point with band energies, 2 runs (7 atoms, 60 k-points): 8 s (bands at 27 k-points) and 21 s (bands at 110 k-points) on 4 vCPUs (Intel Xeon).", "r²SCAN+rVV10+SOC single point with band energies, 2 runs (7 atoms, 45 k-points): 7 s (bands at 10 k-points) and 10 s (with a search for the band edges over many further k-points) on 16 vCPUs (Intel Xeon).", "Together these used 30 vCPU-minutes."]}}